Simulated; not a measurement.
{"formula": "BaWO4", "space_group": "Cmcm", "property": "Seebeck coefficient against doping and temperature", "of": {"carriers": "holes"}, "method": {"name": "Boltzmann equation at a constant relaxation time, on r²SCAN's bands with spin–orbit coupling", "program": "The DFT code and BoltzTraP2 26.3.1", "known_error": "In our only tests with gaps over 1 eV in r²SCAN, on three oxides and TiCoSb, whose gaps reach 2.2 eV, it fell short of all 14 measured coefficients, typically by a third."}, "notes": ["BoltzTraP2 interpolated the bands from 247 k-points that symmetry leaves distinct, and misses further points near the edges by about 1 meV.", "Each mass is that of one parabolic band with as many holes and the same conductivity or Seebeck coefficient.", "The values without an axis are for grains of all orientations side by side.", "While one sign of carrier conducts, the coefficient depends on how the relaxation time changes with energy, and not on its length. The second set of values has scattering in proportion to the density of states, which in doped crystals missed measurements by more, nearly always falling short, and sometimes had the wrong sign.", "Doping only moves the Fermi level in the static crystal's bands, which is crude at 10²¹ per cm³. Phonon drag and polarons are left out, and whether the crystal can be so doped or so heated isn't calculated.", "The remaining notes are on the crystal's structure and ground state.", "The gap in r²SCAN is typically 20 to 30% too narrow, by our tests."], "caution": "Some of these results are doubtful; see the notes after them.", "values": {"net_doping_per_cm3": [1e+18, 1e+19, 1e+20, 1e+21], "seebeck_coefficient_microvolt_per_K": {"300 K": [752, 554, 361, 194], "600 K": [850, 651, 453, 259], "900 K": [883, 684, 486, 288]}, "seebeck_coefficient_with_scattering_by_density_of_states_microvolt_per_K": {"300 K": [628, 430, 239, 104], "600 K": [792, 594, 399, 224], "900 K": [861, 663, 466, 275]}, "seebeck_coefficient_by_axis_microvolt_per_K": {"a": {"300 K": [756, 558, 364, 195], "600 K": [850, 652, 454, 259], "900 K": [882, 683, 485, 286]}, "b": {"300 K": [716, 518, 326, 170], "600 K": [838, 640, 443, 254], "900 K": [908, 710, 512, 319]}, "c": {"300 K": [761, 563, 370, 202], "600 K": [852, 654, 456, 260], "900 K": [875, 677, 478, 279]}}, "conductivity_over_relaxation_time_1e18_per_ohm_m_s": {"300 K": [0.0081, 0.081, 0.8, 7.1], "600 K": [0.0066, 0.066, 0.65, 6.4], "900 K": [0.006, 0.06, 0.6, 5.9]}, "conductivity_over_relaxation_time_by_axis_1e18_per_ohm_m_s": {"a": {"300 K": [0.014, 0.14, 1.4, 13], "600 K": [0.012, 0.12, 1.2, 12], "900 K": [0.011, 0.11, 1.1, 11]}, "b": {"300 K": [0.0032, 0.032, 0.3, 2.4], "600 K": [0.0021, 0.021, 0.21, 1.9], "900 K": [0.002, 0.02, 0.2, 1.9]}, "c": {"300 K": [0.0068, 0.068, 0.66, 6.1], "600 K": [0.0058, 0.058, 0.58, 5.6], "900 K": [0.0052, 0.052, 0.52, 5.1]}}, "fermi_level_below_the_valence_band_top_eV": {"300 K": [-0.15, -0.09, -0.03, 0.04], "600 K": [-0.38, -0.26, -0.14, -0.01], "900 K": [-0.62, -0.44, -0.26, -0.07]}, "conductivity_mass_in_electron_masses": {"300 K": [3.5, 3.5, 3.5, 4.0], "600 K": [4.3, 4.3, 4.3, 4.4], "900 K": [4.7, 4.7, 4.7, 4.8]}, "seebeck_mass_in_electron_masses": {"300 K": [7.4, 7.4, 7.7, 9.1], "600 K": [7.9, 7.9, 7.9, 7.9], "900 K": [6.8, 6.8, 6.8, 6.6]}, "highest_power_factor_over_relaxation_time_1e10_W_per_m_K2_s": {"300 K": 27, "600 K": 43, "900 K": 49}, "doping_at_that_power_factor_per_cm3": {"300 K": 1e+21, "600 K": 1e+21, "900 K": 1e+21}, "seebeck_coefficient_at_that_power_factor_microvolt_per_K": {"300 K": 194, "600 K": 259, "900 K": 288}, "gap_of_these_bands_eV": 2.47}, "structure": {"cell": {"a": 3.955, "b": 14.457, "c": 5.939}, "sites": [["Ba", "4c", 0, 0.3605, 0.25], ["W", "4c", 0, 0.0953, 0.25], ["O", "4a", 0, 0, 0], ["O", "4c", 0, 0.5821, 0.25], ["O", "8f", 0, 0.1815, 0.0312]], "relaxed_in": "r²SCAN", "starting_structure": "a calculated one from the Materials Project"}, "ground_state": {"method": "r²SCAN", "program": "dft", "energy_above_hull_meV_per_atom": 109, "magnetic_order": "none"}, "notes_on_the_results": {"notes": ["The bands have a gap of 2.47 eV, against a gap of 2.53 eV without spin–orbit coupling.", "Within 0.3 eV of their top, the valence bands have maxima at the zone-boundary point k = (0.5, 0.5, 0) (2 valleys), at Γ (one valley, 0.04 eV lower), at a point near k = (0.48, 0, 0.1) (2 valleys, 0.07 eV lower), at a point near k = (0.49, 0.01, 0) (2 valleys, 0.09 eV lower) and further off at other points. Here k is in the reciprocal axes of the conventional cell. Valleys with a barrier of under 15 meV between them count as one.", "The highest power factor is sought among the dopings of 10¹⁷ to 10²¹ per cm³ that give the coefficient the carriers' own sign, and leave the Fermi level within 0.5 eV of the gap. At 300, 600 and 900 K it is still rising at one of those limits.", "The remaining notes are on the crystal's structure and ground state.", "The crystal lies 109 meV per atom above another structure of this formula, one from the Materials Project in space group I4_1/a."]}, "run_times": {"this_property": ["r²SCAN+SOC single point with band energies, 3 runs (12 atoms, 48 k-points): from 8 s (bands at 25 k-points) to 34 s (bands at 207 k-points) on 16 vCPUs, summing to 66 s.", "BoltzTraP2, band interpolation and Boltzmann transport (12 atoms, 12 bands, 247 irreducible k-points): 6 s on 4 vCPUs (Intel Xeon).", "BoltzTraP2, band interpolation and search for valleys (12 atoms, 12 bands, 247 irreducible k-points): 3 s on 4 vCPUs (Intel Xeon).", "Together these used 18 vCPU-minutes."]}}